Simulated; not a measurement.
{"step": "Mo(CO)6* + O* → Mo(CO)5* + CO2*", "face": "Mo(111)", "about": "Part of a network of reactions for the thermal atomic layer deposition of Mo on itself. The slab was cut from the crystal at rev-vdW-DF2's lattice (a = 3.149 Å), and is 9.7 Å thick, with its lowest 50% of atoms held. In rev-vdW-DF2 its surface energy is 8% above that of the lowest face that was tried, (110). In rev-vdW-DF2's tests of this slab with Cl, CO and an adatom, a finer k-mesh than the energies' moved an energy of adsorption by up to 0.03 eV (1.5%), a wider cell (where the site was the same) by 0.010 eV (0.6%), and more held layers by 0.06 eV (3.7%), where the percentages are of those energies' mean size.", "method": "Plane-wave PAW DFT in our DFT code. rev-vdW-DF2 made the structures and vibrations, from starts that learned potentials proposed, and r²SCAN+rVV10, optB88-vdW and RPBE are single points on those structures. optB88-vdW is close kin to rev-vdW-DF2, so their agreement shows little, and RPBE has no dispersion, so it binds large fragments too weakly. A star marks what is adsorbed. Each fragment is alone in its cell on a clean face, where a film that grows is crowded and rough. Energies are electronic, with no zero-point energy unless they say so. The slab is Mo108, with its lowest 54 atoms held, in a cell of 1.55 nm² by 27.5 Å, with a dipole correction. Its k-mesh is 2×2 shifted for structures and 2×2 shifted for energies, which are extrapolated from a Gaussian smearing of 0.2 eV. Each energy had a search for lower electronic states. rev-vdW-DF2's also tested for a magnet, and the other methods have spin only where it found one. Wavenumbers are with the slab held still, so by the reduced mass the stretch of a bond to one of its atoms is too low, by up to about half where that atom is much the lighter. Reactants and products are each at their lowest found, and apart, from runs that aren't among those timed here. For a metal complex that any cycle doses, a whole silane, H2, O2, O3 and N2O, that is only among the forms in which it lands from the gas. Atoms count as bonded within 1.22 times the sum of their covalent radii plus 0.1 Å, and hollows of different stacking aren't told apart.", "search": "The learned potential PET-MAD began 36 scans and 80 guesses with the bonds half made, and refined the lowest, which it also tried at 24 other places. Another learned potential climbed from 32 copies of the lowest tops. DFT tried 2 of the lowest paths, and a lower one may exist. Moves between sites and conformers are taken to be faster than the step. One calculator jumped between all these structures, which is the likely cause of any warning on its trajectory's energy.", "known_errors": ["Against 15 barriers of small molecules on Ru, Rh, Ir and NiAl, derived from measurements (three are those of functionals that match molecular beams, one of them RPBE), the mean absolute error was 0.41 eV (46% of the mean size) in rev-vdW-DF2, 0.50 (55%) in r²SCAN+rVV10, 0.35 (39%) in optB88-vdW and 0.16 (18%) in RPBE. On average rev-vdW-DF2 put the 7 from the gas 0.56 eV (77%) too low, the 5 splittings on the surface 0.29 eV (31%) too low and the 3 recombinations 0.28 eV (22%) too high. In rev-vdW-DF2, 29 differences between them of over 0.2 eV (0.87 on average) were 58% off, and 86% had the right sign. So rev-vdW-DF2 missed our pass mark (0.2 eV and 25%, with differences under 50% off and 85% right in sign). RPBE met it. Trends between faces are barely tested. No measured case had a halogen, a precursor or a large ligand, or was on Mo or a silicide.", "In all 26 whole reactions that were checked against tabulated enthalpies (of metal halides, carbonyls and RuO₄), all four methods put the way from the gaseous precursor to the film too far uphill, by a mean 1.6 to 1.9 eV a molecule (47% to 57% of the mean size). Their spread doesn't show this error, and how it's shared among the steps is unknown.", "A random 162 steps were searched again on PET-MAD alone, about three times as hard and from another seed. In rev-vdW-DF2 its top was over 0.1 eV lower (about 14% of a typical barrier) in 24, and that much higher in 11. Only 10 of the lower ones were converged saddles that lead to the products, and those were at most 0.5 eV lower.", "As a test of the program alone, VASP made r²SCAN+rVV10 single points on the same structures for 1099 steps of smaller fragments without spin. Its barriers differed from our DFT code's by a mean 0.004 eV (0.6% of their mean size), and by at most 0.03."], "outcome": "The top is a saddle that was converged on DFT's forces, with a negative curvature along its mode. DFT relaxations from its two sides gave the structures before and after it. Those could stop at 0.05 eV/Å, so either may be a shelf and no true minimum.", "top_above_the_reactants_eV": {"rev-vdW-DF2": 1.35, "r²SCAN+rVV10": 1.34, "optB88-vdW": 1.34, "RPBE": 1.26, "range": "0.09 eV, 7% of their mean size (0.01 eV without RPBE)"}, "reaction_energy_eV": {"rev-vdW-DF2": -0.49, "r²SCAN+rVV10": -0.64, "optB88-vdW": -0.43, "RPBE": -0.42, "range": "0.22 eV, 44% of their mean size (0.21 eV without RPBE)", "signs": "agree"}, "rates": {"about": "By transition-state theory, at kT/h over the highest in free energy of the top and the two sides, with no tunnelling, diffusion or count of equivalent paths. Where two fragments meet, a constant is per site, and is to be multiplied by both coverages. The adsorbate's atoms vibrate harmonically on a rigid slab, with imaginary modes and those under 50 cm⁻¹ raised to that, which understates the entropy of what is loosely bound.", "°C": [200, 300, 400], "forward": {"rev-vdW-DF2_zero_point_change_to_the_top_eV": -0.03, "rev-vdW-DF2_prefactor_over_the_top_at_300_°C_per_s": "3.4e+13", "log10_rate_constant_per_s": {"rev-vdW-DF2": [-0.6, 1.9, 3.7], "r²SCAN+rVV10": [-0.5, 2.0, 3.8], "optB88-vdW": [-0.5, 2.0, 3.8], "RPBE": [0.3, 2.7, 4.3], "range": [0.9, 0.8, 0.6], "range_without_RPBE": [0.1, 0.1, 0.1]}}, "backward": {"rev-vdW-DF2_zero_point_change_to_the_top_eV": -0.02, "rev-vdW-DF2_prefactor_over_the_top_at_300_°C_per_s": "1.1e+14", "log10_rate_constant_per_s": {"rev-vdW-DF2": [-5.4, -1.9, 0.5], "r²SCAN+rVV10": [-6.8, -3.1, -0.5], "optB88-vdW": [-4.7, -1.3, 1.0], "RPBE": [-3.8, -0.6, 1.7], "range": [3.0, 2.5, 2.2], "range_without_RPBE": [2.1, 1.8, 1.5]}}}, "in_rev-vdW-DF2": {"apart": {"Mo(CO)6*": "Mo to 3 Mo; C to 1 Mo; C to 2 Mo; O to 2 Mo (×2); C to 4 Mo; C to 3 Mo; O to 1 Mo", "O*": "O to 4 Mo", "Mo(CO)5*": "Mo to 4 Mo; C to 2 Mo (×3); O to 2 Mo (×2); C to 3 Mo; O to 1 Mo (×2)", "CO2*": "O to 1 Mo (×2); C to 3 Mo"}, "along_the_path": {"before": {"eV_against_the_top_on_the_structures_mesh": -1.65, "parting_Mo1–C12_Å": 2.18, "forming_C12–O14_Å": 3.44, "bonded": "Mo to 3 Mo; C to 2 Mo (×2); O to 2 Mo (×2); C to 4 Mo; O to 1 Mo; O to 4 Mo"}, "top": {"eV_against_the_top_on_the_structures_mesh": 0.0, "parting_Mo1–C12_Å": 3.15, "forming_C12–O14_Å": 1.6, "bonded": "Mo to 3 Mo; C to 2 Mo (×2); O to 2 Mo (×2); C to 4 Mo; O to 1 Mo; O to 4 Mo"}, "after": {"eV_against_the_top_on_the_structures_mesh": -0.46, "parting_Mo1–C12_Å": 4.09, "forming_C12–O14_Å": 1.37, "bonded": "Mo to 4 Mo; C to 1 Mo; C to 4 Mo (×2); O to 2 Mo (×3); C to 2 Mo; O to 3 Mo"}}, "at_the_top": {"bonds_to_the_slab_Å": {"Mo1–Mo(s)": [2.75, 2.87, 3.09], "C6–Mo(s)": [2.14, 2.23], "O7–Mo(s)": [2.21, 2.22], "C8–Mo(s)": [2.05, 2.26], "O9–Mo(s)": [2.18, 2.21], "C12–Mo(s)": [2.21, 2.31, 2.32, 2.45], "O13–Mo(s)": [2.11], "O14–Mo(s)": [2.16, 2.25, 2.33, 2.39]}, "own_bonds_Å": {"Mo1–C2": 2.05, "C2–O3": 1.15, "Mo1–C4": 2.04, "C4–O5": 1.17, "Mo1–C6": 2.13, "C6–O7": 1.31, "Mo1–C8": 2.2, "C8–O9": 1.32, "Mo1–C10": 1.99, "C10–O11": 1.16, "C12–O13": 1.28, "C12–O14": 1.6}, "bader_charge_e": -3.8, "bader_charges_e": {"Mo1": 1.2, "C2": 0.83, "O3": -1.1, "C4": 0.69, "O5": -1.12, "C6": -0.01, "O7": -1.12, "C8": -0.09, "O9": -1.11, "C10": 0.84, "O11": -1.1, "C12": 0.43, "O13": -1.11, "O14": -1.03}, "work_function_eV": {"clean": 4.27, "with_it": 4.98}, "d_band_centre_of_the_bonded_atoms_when_clean_eV": -0.16, "largest_move_of_a_slab_atom_Å": 0.28, "wavenumbers_cm-1": "307i 39 44 56 65 72 86 100 104 131 158 184 201 228 254 289 311 314 320 348 360 374 375 386 387 389 401 412 439 446 464 472 491 531 543 603 1139 1191 1261 1884 1946 1983", "structure_Å": "Mo1 0.00 0.00 2.02; C2 -0.12 -1.66 3.22; O3 -0.13 -2.52 3.99; C4 -1.88 0.50 2.62; O5 -2.94 0.73 3.05; C6 0.65 1.82 1.12; O7 1.62 2.66 1.36; C8 1.94 -0.58 1.14; O9 3.15 -0.10 1.36; C10 0.89 0.82 3.60; O11 1.42 1.35 4.48; C12 -1.36 -2.54 0.74; O13 -2.24 -2.69 1.66; O14 -0.47 -3.87 0.60; Mo(s) -1.30 -0.83 -0.66; Mo(s) -1.27 1.62 0.20; Mo(s) 0.87 -2.09 0.26; Mo(s) 0.93 3.07 -0.70; Mo(s) 3.16 1.70 0.08; Mo(s) 3.24 -0.90 -0.67; Mo(s) -1.33 -3.46 -1.53; Mo(s) -3.56 -2.28 0.07; Mo(s) 1.03 -4.76 -0.68; Mo(s) -1.33 -6.01 0.00"}}, "notes": ["Whatever has over nine atoms other than H is in a wider cell than the rest. Each energy is taken against its own cell's clean slab."], "notes_on_the_results": {"doubts": ["The minimum just before the top, with the reactants side by side, lies 0.30 eV below them apart, so the barrier from there is that much higher."]}, "run_times": ["a search for a fragment's poses with the learned potential PET-MAD (121 atoms): 2,034 s on 16 vCPUs (AMD EPYC).", "a search for a step's saddles with the learned potential PET-MAD (122 atoms): 5,611 s on 16 vCPUs (AMD EPYC).", "rev-vdW-DF2 search for a saddle and its ends in our DFT code, with the learned potential PET-MAD choosing the steps (122 atoms): 6,362 s on 16 vCPUs (AMD EPYC).", "rev-vdW-DF2 relaxation of a slab in our DFT code (108 atoms): 110 s on 16 vCPUs (AMD EPYC).", "rev-vdW-DF2 single point on a slab in our DFT code, with a search for lower electronic states, 3 runs (108 to 122 atoms): 54 to 1,638 s each on 16 vCPUs (AMD EPYC, Intel Xeon).", "r²SCAN+rVV10 single point on a slab in our DFT code, with a search for lower electronic states, 2 runs (108 to 122 atoms): 255 to 330 s each on 16 vCPUs (AMD EPYC, Intel Xeon).", "optB88-vdW single point on a slab in our DFT code, with a search for lower electronic states, 2 runs (108 to 122 atoms): 64 to 122 s each on 16 vCPUs (AMD EPYC, Intel Xeon).", "RPBE single point on a slab in our DFT code, with a search for lower electronic states, 2 runs (108 to 122 atoms): 61 to 70 s each on 16 vCPUs (AMD EPYC).", "searches for saddles and their ends with a learned potential, and not DFT (122 atoms): 27 s on one shared H100.", "rev-vdW-DF2 force constants of an adsorbate by finite differences in our DFT code, 3 runs (122 atoms): 1,245 to 3,241 s each on 16 vCPUs (AMD EPYC, Intel Xeon)."]}